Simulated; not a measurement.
{"formula": "K3Cr11S18", "space_group": "C2/m", "property": "lattice thermal conductivity", "of": {"temperature_K": 300}, "method": {"name": "the phonons' Boltzmann equation with three-phonon, four-phonon and isotope scattering but none by spins, and wave-like tunnelling between branches, on forces from r²SCAN", "program": "The DFT code, phono3py 4.13 and FourPhonon 1.3, with our own scripts for the force constants", "known_error": "In our test of r²SCAN near 300 K on 44 crystals that are bonded in three dimensions, it lay typically 13% above single crystals' measured values and 50% above polycrystals', and one in ten was off by a factor of 2. None of those was a metal or a magnet, or held hydrogen."}, "notes": ["The crystal is taken as perfectly ordered, and any mixing of its elements on one kind of site, as in a solid solution, would usually lower the conductivity, and greatly if their masses differ widely.", "The conductivity is a mean over directions, for the perfect lattice as it is at 0 K, whether or not that survives to this temperature.", "The force constants were fitted to the forces in 36 randomly displaced supercells, with Born charges found by perturbation theory with PBEsol+U, on the crystal as relaxed in that, with a U of 2.8 eV on Cr.", "The forces are those of the antiferromagnetic state that was calculated, at 0 K. Heat that the spins carry is left out, and so is their scattering of phonons. That scattering would lower the lattice's part, above all where the spins are disordered. In our test at 300 K, MnF₂, MnO and MnTe, and NiO and Fe₂O₃ with a U, came out at 0.7 to 1.4 times their measured conductivities, but Cr₂O₃ at 3.4 times.", "The strongest bonds set the cubic forces' share, which says little of a loosely held atom.", "The carriers' medians are weighted by the heat that each mode carries, and that of the free path needn't be the product of the other two. These medians follow whichever modes still carry the heat, so more scattering can raise them.", "The carriers' speed along a direction is only its part that way, and the figures that name no direction are of the mean.", "Branches are counted from the lowest at each wavevector.", "The phonons' mesh has 162 wavevectors, and a listed mode's share of the heat is that of all its equivalent wavevectors together. The modes nearest Γ also stand for the longer waves that the mesh misses, so their shares, and those of the lowest frequencies, depend on the mesh.", "Tunnelling between branches is in the conductivity, and is left out of the shares of the heat and of the medians.", "An element's sites are numbered in the order in which the structure lists them.", "The heat capacity and the diffusivity too are the vibrations' alone.", "Wavevectors q are in the reciprocal axes of the conventional cell.", "The remaining notes are on the crystal's structure and ground state.", "r²SCAN can choose the wrong magnetic order, or give one to a crystal that really has none."], "caution": "The crystal's structure or ground state is in some doubt; see the notes after the results.", "values": {"conductivity_W_per_m_K": 4.7, "conductivity_by_axis_W_per_m_K": {"a": 2.9, "b": 8.9, "c": 2.4}, "principal_conductivities_W_per_m_K": [1.8, 3.2, 8.9], "isotopically_pure_conductivity_W_per_m_K": 4.7, "conductivity_in_100_nm_grains_W_per_m_K": 3.5, "conductivity_by_axis_within_one_100_nm_grain_W_per_m_K": {"a": 1.8, "b": 7.2, "c": 1.5}, "frequency_below_which_heat_is_carried_in_100_nm_grains_cm-1": {"50%": 103, "90%": 195}, "percent_of_heat_by_the_lowest_three_branches_in_100_nm_grains": 25, "lattice_thermal_diffusivity_mm2_per_s": 2.4, "isochoric_heat_capacity_MJ_per_m3_K": 1.95, "heat_carriers": {"median_free_path_nm": 19, "median_speed_km_per_s": 2.6, "median_lifetime_ps": 7.9, "percent_of_heat_capacity_that_carries_half_the_heat": 1.8}, "heat_carriers_along_the_best_direction": {"median_speed_km_per_s": 2.1, "median_lifetime_ps": 5.4, "percent_of_heat_capacity_that_carries_half_the_heat": 3.2}, "heat_carriers_along_the_worst_direction": {"median_speed_km_per_s": 1.9, "median_lifetime_ps": 17, "percent_of_heat_capacity_that_carries_half_the_heat": 0.22}, "frequency_below_which_heat_is_carried_cm-1": {"50%": 78, "90%": 182}, "percent_of_heat_by_frequency_cm-1": {"0 to 25": 5, "25 to 50": 26, "50 to 75": 17, "75 to 100": 12, "100 to 125": 9, "125 to 150": 12, "150 to 175": 8, "175 to 200": 4, "200 to 225": 2, "over 225": 5}, "percent_of_heat_by_branch": {"1": 11, "2": 15, "3": 9, "4": 4, "5": 8, "6": 5, "7 to 96": 48}, "modes_that_carry_the_most_heat": [{"branch": 5, "at": "q = (0, 1/9, 0)", "equivalent_wavevectors": 2, "frequency_cm-1": 67, "speed_km_per_s": 5.9, "lifetime_ps": 21, "percent_of_heat": 3.6}, {"branch": 3, "at": "q = (1/3, 0, −1/3)", "equivalent_wavevectors": 2, "frequency_cm-1": 44, "speed_km_per_s": 5.2, "lifetime_ps": 29, "percent_of_heat": 2.3}, {"branch": 3, "at": "q = (1/3, 0, 0)", "equivalent_wavevectors": 2, "frequency_cm-1": 30, "speed_km_per_s": 5.4, "lifetime_ps": 36, "percent_of_heat": 2.2}, {"branch": 6, "at": "q = (1/3, 1/9, 0)", "equivalent_wavevectors": 4, "frequency_cm-1": 73, "speed_km_per_s": 4.9, "lifetime_ps": 11, "percent_of_heat": 2.1}, {"branch": 2, "at": "q = (1/3, 1/9, 0)", "equivalent_wavevectors": 4, "frequency_cm-1": 43, "speed_km_per_s": 3.5, "lifetime_ps": 21, "percent_of_heat": 1.9}, {"branch": 2, "at": "q = (0, 0, 1/3)", "equivalent_wavevectors": 2, "frequency_cm-1": 21, "speed_km_per_s": 3.0, "lifetime_ps": 58, "percent_of_heat": 1.7}, {"branch": 6, "at": "q = (0, 1/9, 1/3)", "equivalent_wavevectors": 4, "frequency_cm-1": 72, "speed_km_per_s": 4.6, "lifetime_ps": 11, "percent_of_heat": 1.7}, {"branch": 2, "at": "q = (1/3, 0, −1/3)", "equivalent_wavevectors": 2, "frequency_cm-1": 28, "speed_km_per_s": 3.5, "lifetime_ps": 44, "percent_of_heat": 1.5}], "heat_capacity_weighted_anharmonic_linewidth_percent_of_frequency": 1.0, "cubic_forces_at_classical_thermal_displacements_percent_of_harmonic": 16, "four_phonon_percent_of_heat_carrying_phonons_scattering": 13, "tunnelling_percent_of_conductivity": 6}, "structure": {"cell": {"a": 21.28, "b": 3.508, "c": 16.439, "beta": 99.82}, "sites": [["K", "2a", 0, 0, 0], ["K", "4i", 0.3046, 0, 0.4074], ["Cr", "2d", 0, 0.5, 0.5], ["Cr", "4i", 0.0308, 0, 0.7527], ["Cr", "4i", 0.0899, 0, 0.3663], ["Cr", "4i", 0.2079, 0, 0.0713], ["Cr", "4i", 0.3328, 0, 0.1792], ["Cr", "4i", 0.3488, 0, 0.7761], ["S", "4i", 0.076, 0, 0.2178], ["S", "4i", 0.0787, 0, 0.5075], ["S", "4i", 0.1357, 0, 0.7266], ["S", "4i", 0.2064, 0, 0.9241], ["S", "4i", 0.2267, 0, 0.2183], ["S", "4i", 0.3327, 0, 0.6239], ["S", "4i", 0.3657, 0, 0.9259], ["S", "4i", 0.4379, 0, 0.1512], ["S", "4i", 0.4955, 0, 0.6469]], "relaxed_in": "r²SCAN", "starting_structure": "a calculated one from the Materials Project"}, "ground_state": {"method": "r²SCAN", "program": "dft", "energy_above_hull_meV_per_atom": 0, "magnetic_order": "antiferromagnetic"}, "notes_on_the_results": {"notes": ["The direction of the lowest principal value lies 29° from the normal to a and b.", "The conductivity would be 18% higher without four-phonon scattering, and 1% higher in the relaxation-time approximation.", "Our own correction for the longest sound waves, which phono3py's mesh samples poorly, gives 12% of the conductivity.", "The grains' walls are taken to scatter every phonon. The conductivity in grains includes 0.29 W/(m K) of tunnelling, which was calculated again with the walls' scattering added to the modes' widths. The values by axis within one grain include tunnelling.", "Tunnelling isn't calculated again for the mean values without four-phonon scattering and with one isotope of each element, but is held at 0.29 W/(m K).", "By the fitted force constants, the lowest optical mode at Γ is 43 cm⁻¹, moving the atoms mostly along a, with 50% of its kinetic energy on S (10% on S1) and 49% on Cr (14% on Cr6 and 11% on Cr2); and the lowest mode of the waves that double the cell, at q = (0, 0, 1/2), is 28 cm⁻¹, moving the atoms mostly along a, with 46% of its kinetic energy on S and 44% on Cr (11% on Cr3). Under 40 cm⁻¹ the fit can be off by tens of cm⁻¹, and can hide a weak instability. A mode can be low because its atoms are heavy, so these shares needn't show which atom is held most loosely.", "A separate calculation of its harmonic spectrum, by frozen waves, found no imaginary mode at its own wavevectors.", "The remaining notes are on the crystal's structure and ground state.", "Without a U, the gap in r²SCAN of a compound with moments on an open d shell can be several times too narrow."]}, "run_times": {"this_property": ["Drawing of randomly displaced supercells: 6 s on 4 vCPUs (AMD EPYC).", "r²SCAN single point, 40 runs (spin-polarised): from 85 s (192 atoms, 2 k-points) to 8.4 min (320 atoms, 4 k-points) on 16 vCPUs, summing to 2.3 h.", "PBEsol+U single point, 2 runs (64 atoms, spin-polarised): 15 s (10 k-points) and 78 s (42 k-points) on 16 vCPUs (Intel Xeon).", "PBEsol+U relaxation (64 atoms, 10 k-points, spin-polarised, 5 steps): 63 s on 16 vCPUs (Intel Xeon).", "PBEsol+U single point with band energies, 3 runs (64 atoms, 42 k-points, spin-polarised): from 2.4 min (bands at 62 k-points) to 4.0 min (bands at 49 k-points) on 16 vCPUs, summing to 9.7 min.", "PBEsol+U DFPT permittivity and Born charges with their ground state (64 atoms, 28 k-points, further k-points of its own for the field's response, spin-polarised): 31 min on 16 vCPUs (Intel Xeon).", "phono3py and FourPhonon, phonon Boltzmann transport with three-phonon scattering and randomly sampled four-phonon processes, after a fit of force constants to given forces (32 atoms, 162 three-phonon q-points): 15 min on 16 vCPUs (AMD EPYC).", "Together these used 53 vCPU-hours."]}}